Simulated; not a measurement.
{"formula": "CaYRhGa", "space_group": "Amm2", "property": "relaxed structure and formation energy", "method": {"name": "r²SCAN", "program": "dft", "known_error": "On alloys and other crystals with few anions or none in our tests, it missed measured formation enthalpies by 0.05 eV per atom and volumes by 1.5% on average. Its competing phases and elements may have used any of our builds. Put on one zero, their energies agreed within 0.13 meV per atom in nine of ten, but about one magnetic run in fifty ended in another state."}, "notes": ["A learned potential took the relaxation's first steps, and DFT finished it. No distortion of lower symmetry was looked for, except any that an order of spins or orbitals brings, so the crystal may be unstable against one.", "The hull is built from a list of measured and predicted phases of these elements, in the same method. Most of those were relaxed by a learned potential and then loosely by DFT, which in a few left the potential's cell as it was.", "In our tests the cohesive energies of 22 transition metals missed by 0.4 eV per atom on average, and a compound carries its elements' errors in proportion.", "The states at the Fermi level are averaged over about 0.1 eV.", "The formation energy is relative to fcc Ca, hcp Y (ferromagnetic in r²SCAN, unlike the real metal; the moments lower that metal by about 40 meV per Y atom), fcc Rh and α-Ga.", "Our list of phases has no other structure of this formula, so none was compared."], "values": {"formation_energy_eV_per_atom": -0.65, "energy_above_hull_meV_per_atom": 81, "cohesive_energy_eV_per_atom": 4.27, "band_gap_eV": 0.0, "states_at_fermi_level_per_eV_per_atom": 0.65, "unenhanced_sommerfeld_coefficient_mJ_per_K2_per_mol_of_atoms": 1.54, "density_g_per_cm3": 5.38, "volume_Å3_per_atom": 23.26, "magnetic_order": "none", "dimensions_of_bonding": 3, "is_polar": true, "nearest_neighbours_Å": {"Rh–Ga": 2.53, "Y–Rh": 2.96, "Ca–Ga": 3.04}, "neighbours": {"Ca": "4 Ga at 3.04 Å, 3 Rh (1 at 3.10 and 2 at 3.25 Å) and 6 Y (4 at 3.74 and 2 at 3.81 Å)", "Y": "4 Rh at 2.96 Å, 3 Ga (2 at 3.05 and 1 at 3.38 Å) and 6 Ca (4 at 3.74 and 2 at 3.81 Å)", "Rh": "2 Ga at 2.53 Å (105° apart), 4 Y at 2.96 Å and 3 Ca (1 at 3.10 and 2 at 3.25 Å)", "Ga": "2 Rh at 2.53 Å (105° apart), 4 Ca at 3.04 Å and 3 Y (2 at 3.05 and 1 at 3.38 Å)"}, "lowest_mixture_of_other_formulas": [{"formula": "Y2Rh2Ga", "space_group": "Immm", "share_of_atoms": 0.491, "formation_energy_eV_per_atom": -0.923, "structure_is_by_analogy": true}, {"formula": "Ca28Ga11", "space_group": "Imm2", "share_of_atoms": 0.348, "formation_energy_eV_per_atom": -0.362, "structure_is_from": "the Materials Project"}, {"formula": "YRhGa", "space_group": "Pnma", "share_of_atoms": 0.161, "formation_energy_eV_per_atom": -0.943, "structure_is_from": "the Materials Project"}], "energy_above_that_mixture_meV_per_atom": 81}, "structure": {"cell": {"a": 4.03, "b": 4.103, "c": 11.253}, "sites": [["Ca", "2a", 0, 0, 0], ["Y", "2b", 0.5, 0, 0.2878], ["Rh", "2a", 0, 0, 0.7243], ["Ga", "2b", 0.5, 0, 0.5878]], "relaxed_in": "r²SCAN", "before_relaxation": {"source": "a calculated one from the Alexandria database", "space_group": "Amm2", "cell": {"a": 4.07, "b": 4.084, "c": 11.308}, "sites": [["Ca", "2a", 0, 0, 0], ["Y", "2b", 0.5, 0, 0.2895], ["Rh", "2a", 0, 0, 0.7261], ["Ga", "2b", 0.5, 0, 0.5871]]}}, "notes_on_the_results": {"notes": ["No lower state came from starting with parallel spins."]}, "run_times": {"relaxation_and_ground_state": ["The learned potential PET-MAD, first guess at the structure, which DFT may not use (4 atoms): 11 s on 4 vCPUs (Intel Xeon).", "r²SCAN single point, 4 runs (4 atoms): from 7 s (420 k-points, light settings) to 13 s (420 k-points, spin-polarised, light settings) on 4 vCPUs (AMD EPYC), summing to 43 s.", "r²SCAN relaxation (4 atoms, 400 k-points, 7 steps): 22 s on 4 vCPUs (AMD EPYC).", "r²SCAN relaxation (4 atoms, 2,304 k-points, 6 steps): 22 s on 16 vCPUs (AMD EPYC).", "r²SCAN single point with band energies (4 atoms, 480 k-points, bands at 347 k-points): 18 s on 4 vCPUs (AMD EPYC).", "Together these used 12 vCPU-minutes."]}}